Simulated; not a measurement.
{"formula": "ZnAl2Se4", "space_group": "I-4", "property": "point defect", "of": {"defect": "Se on Zn's site"}, "method": {"name": "DD-RSH-CAM supercell at one k-point, with the atoms held where r²SCAN left them after a search in PBEsol, and corrected for its size", "program": "VASP 6.6.1, with our DFT code for the band gap and the permittivities, and pydefect 0.10.1 for the correction"}, "notes": ["Charges from +4 to −2 were calculated, in a supercell of 56 atoms whose images lie 11.1 Å apart. There, at one mean-value k-point, away from Γ, VASP relaxed 24 defect structures with PBEsol, and then, with r²SCAN, the best at each charge that the defect held. A relaxation stops, often at its first step in the second functional, once it is predicted to gain under 4 meV more in the first or 8 meV in the second, and that gain is counted. One that runs out of steps may have up to 50 meV left. The size correction (after Kumagai and Oba) uses a static permittivity of 8.3 to 8.4 by axis.", "Only the nearest neighbours are listed, so longer bonds may be left out.", "The remaining notes are on the crystal's structure and ground state.", "The gap in r²SCAN is typically 20 to 30% too narrow, by our tests."], "caution": "Some of these results are doubtful; see the notes after them.", "structure": {"cell": {"a": 5.571, "c": 10.909}, "sites": [["Zn", "2a", 0, 0, 0], ["Al", "2b", 0, 0, 0.5], ["Al", "2c", 0, 0.5, 0.25], ["Se", "8g", 0.2385, 0.2511, 0.6313]], "relaxed_in": "r²SCAN", "starting_structure": "a measured one from the Crystallography Open Database"}, "values": {"host_band_gap_eV": 3.91, "stable_charges": [2, 1, 0, -2], "further_charges_may_be_stable": true, "transition_levels": [{"charges": "+2/+1", "above_valence_band_eV": 0.46, "below_conduction_band_eV": 3.45}, {"charges": "+1/0", "above_valence_band_eV": 1.01, "below_conduction_band_eV": 2.9}, {"charges": "0/-2", "above_valence_band_eV": 2.37, "below_conduction_band_eV": 1.54}]}, "ground_state": {"method": "r²SCAN", "program": "our DFT code", "energy_above_hull_meV_per_atom": 0, "magnetic_order": "none"}, "notes_on_the_results": {"notes": ["VASP then ran DD-RSH-CAM on five of the defect's structures and on the perfect cell, with the atoms held. Those are the states that were stable in r²SCAN or might become so, and the hybrid hasn't tested any other charge. The valence-band top is the perfect cell's highest level, moved by r²SCAN's step from its k-point to the true top, and the gap of 3.9 eV is DD-RSH-CAM's by our DFT code. DD-RSH-CAM's share of exact exchange falls from 100% at short range to 18% at long range, which is the inverse of the crystal's electronic permittivity, and is half way between at 0.4 Å.", "As the Fermi level rises through the gap, the defect's charge goes from +2 to +1, then 0, then −2. (+2/+1) lies 0.46 eV above the valence-band top and 3.45 eV below the conduction-band bottom. (+1/0) lies 1.01 eV above the valence-band top and 2.90 eV below the conduction-band bottom. (0/−2) lies 2.37 eV above the valence-band top and 1.54 eV below the conduction-band bottom. It takes more than one electron at once, but there the charge −1 lies 0.01 eV higher, so near that a negative U isn't shown.", "Counting from the valence-band top, the study from r²SCAN's energies, in HSE06's gap of 3.3 eV, has (+2/+1) at 0.30 eV; (+1/0) at 0.84 eV; (0/−2) at 2.05 eV. That puts (+2/+1) 2.99 eV, (+1/0) 2.46 eV and (0/−2) 1.25 eV below HSE06's conduction-band bottom.", "At a charge of +2, it has 4 Se at 2.55 to 2.64 Å, where Zn had 4 Se at 2.47 Å. At a charge of +1, with one unpaired electron and 88% of the atoms' spin on two Se, it has 3 Se at 2.51 to 2.63 Å, where Zn had 4 Se at 2.47 Å (of which 1 Se is now 3.10 Å away), and lies 0.6 Å off the site. At a charge of 0, it has 3 Se at 2.50 to 2.62 Å, where Zn had 4 Se at 2.47 Å (of which 1 Se is now 3.43 Å away), and lies 0.9 Å off the site. At a charge of −2, it has 2 Se at 2.48 to 2.80 Å and 2 Al at 2.53 Å, where Zn had 4 Se at 2.47 Å (of which 2 Se are now 3.51 Å away), and lies 1.5 Å off the site, and one Se atom has moved 1.0 Å away from the defect's site.", "In the study in r²SCAN, the last hole at a charge of +2 is bound hardly more deeply, if at all, than one that traps itself in the perfect crystal, which gains 0.16 eV with its self-interaction avoided. So it may belong or pass to the host, and that charge may not be stable.", "The remaining notes are on the crystal's structure and ground state.", "Only estimates put some other structures of this formula higher, so one may still be lower. They rest partly on a stored DFT result in our DFT code's r²SCAN+rVV10, shifted by a fit to the scale of our DFT code's r²SCAN, and partly on a structure that a learned potential relaxed, and DFT didn't."], "on_the_method": {"known_error": "This sort of defect wasn't checked systematically, but donors' levels deeper than 0.1 eV were 0.4 eV from measured ones on average, and anion vacancies' 0.2 eV."}}, "run_times": {"this_property": ["Our DFT code, r²SCAN DFPT permittivity and Born charges with their ground state (7 atoms, 5×5×5 k-mesh, further k-points of its own for the field's response): 19 s on 16 vCPUs (AMD EPYC).", "Our DFT code, RPA@r²SCAN dielectric matrix at one q-point with its ground state (7 atoms, 4 k-points, 706 empty bands, 150 eV screening cutoff): 9 s on 16 vCPUs (AMD EPYC).", "Our DFT code, DD-RSH-CAM single point (7 atoms, 4×4×4 k-mesh): 47 s on 16 vCPUs (Intel Xeon Platinum 8124M).", "Our DFT code, DD-RSH-CAM's screened stand-in single point with band energies (7 atoms, 4×4×4 k-mesh, bands at 2 k-points): 31 s on 16 vCPUs (AMD EPYC).", "Our DFT code, r²SCAN single point (7 atoms, 4×4×4 k-mesh): 7 s on 4 vCPUs (Intel Xeon 6975P-C).", "Our DFT code, HSE06 single point with band energies (7 atoms, 4×4×4 k-mesh, bands at 2 k-points): 39 s on 16 vCPUs (Intel Xeon).", "Our DFT code, r²SCAN single point with band energies (7 atoms, 128 k-points, bands at 4 k-points): 8 s on 4 vCPUs (Intel Xeon 6975P-C).", "Our DFT code, r²SCAN DFPT Γ-point phonons, permittivity and Born charges with their ground state (7 atoms, 5×5×5 k-mesh, further k-points of its own for the field's response): 28 s on 16 vCPUs (AMD EPYC).", "pydefect, finite-size charge corrections, 27 runs: 1 to 3 s each on 4 vCPUs, summing to 68 s.", "Its runs, timed or not, include those on the perfect crystal, and the semilocal search for the defect's structures."]}}